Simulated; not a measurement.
{"conductor": "Cu (fcc)", "boundary": "Σ41 (443)[1-10] symmetric tilt boundary", "disorientation_deg": 55.9, "series": ["The resistance of grain boundaries in Cu (fcc): symmetric tilt about [1-10]", "The resistance of the Σ41 (443)[1-10] symmetric tilt boundary in cubic conductors"], "method": "Landauer transmission at zero bias between two semi-infinite perfect crystals, from plane-wave PAW DFT in our DFT code, in r²SCAN, PBEsol and LAK (the meta-GGA of Lebeda, Aschebrock and Kümmel), all on one structure. The junction's potential comes from a slab of 200 atoms, with about 15 Å or more of each crystal, k-points that span 38 Å or more, a Gaussian smearing of 0.1 eV and no search for lower electronic states. The program then solved that slab again with Fermi–Dirac occupations at 300 K, on k-points that it chose for an error of 1% in the resistance (126 inequivalent ones in r²SCAN, where the table of runs counts the first run's). Each crystal's potential comes from a bulk run of its own. The plane waves fade out smoothly around 450 eV in r²SCAN, 360 eV in PBEsol and 570 eV in LAK. The conductance per area, G, is averaged over the electrons' energies at 300 K, with the atoms at rest, and is summed over 678 inequivalent k-points in r²SCAN, which the program refined. With G₁ and G₂ the perfect crystals' ballistic conductances, the specific resistance is 1/G − (1/G₁ + 1/G₂)/2, a formula that takes the arriving electrons' directions to be randomised. 1 fΩ m² is 10⁻¹⁵ Ω m².", "structure_found_by": "The clean boundary is flat, ordered and at 0 K. 8,676 trials on interatomic potentials, ranked by the learned potential PET-MAD, proposed its forms. r²SCAN relaxed the best in a periodic bicrystal, whose boundaries are about 14 Å apart, and this is the lowest that ended soundly, or the simplest that ties with it. It was then set between two perfect crystals at r²SCAN's lattice, which were held at the offset of that bicrystal's grains, and r²SCAN relaxed the 26 Å between them again, in a slab with about 7 Å or more of each.", "tests": "On 15 ordered grain boundaries in 11 conductors, 25 Å of each crystal in the slab changed the resistance by at most 0.5%. Relaxing a region about 10 Å thicker around each of those boundaries changed its resistance by at most 2%. As a second code, SIESTA with TBtrans repeated 200 of our smaller ordered boundaries in PBEsol, on the same structures and by the same formula. Of those, 95 had a guest, and 183 were drawn at random. It gave no result on 2 more. Our DFT code's whole resistance differed from SIESTA's by a median 1.3%, and by at most 20%.", "lab_check": "This method missed its lab check. As a share of what measured polycrystals show for each boundary crossed, which is itself uncertain by up to twofold, the median resistance of clean coincidence boundaries was about 90% in Al, 20% in Cu and 20% in Ni. Against less certain measurements it was about 50% in Au and 80% in Mo. Aluminium's coherent twin resisted 9 times as much as in its one measurement, in each of two programs. Earlier studies by this method missed too, as real boundaries in bulk metals resisted more than the calculated ones.", "doubts": ["Some of these results are doubtful; see the notes after them."], "results": {"r²SCAN": {"specific_resistance_fOhm_m2": 0.14, "conductance_per_fOhm_m2": 0.9662, "perfect_crystal's_ballistic_conductance_per_fOhm_m2": 1.12, "percent_of_channels_reflected": 13.5, "program's_estimate_of_the_k_sum's_error_in_the_conductance_percent": 0.2}, "PBEsol": {"specific_resistance_fOhm_m2": 0.14, "conductance_per_fOhm_m2": 0.9655, "perfect_crystal's_ballistic_conductance_per_fOhm_m2": 1.12, "percent_of_channels_reflected": 13.5, "program's_estimate_of_the_k_sum's_error_in_the_conductance_percent": 0.2}, "LAK": {"specific_resistance_fOhm_m2": 0.143, "conductance_per_fOhm_m2": 0.9627, "perfect_crystal's_ballistic_conductance_per_fOhm_m2": 1.12, "percent_of_channels_reflected": 13.7, "program's_estimate_of_the_k_sum's_error_in_the_conductance_percent": 0.3}}, "range_across_methods_as_percent_of_their_mean": 2.0, "resistivity_that_one_such_boundary_across_a_line_every_10_nm_would_add_uOhm_cm": {"r²SCAN": 1.4, "PBEsol": 1.4, "LAK": 1.43}, "the_boundary": {"about": "In r²SCAN, for the clean boundary in the periodic bicrystal. A bond joins atoms within 3.05 Å. An atom is disturbed if its neighbours lie, as a root mean square, over a tenth of the shortest bond from their places in either grain. The grains are distorted even in their middles, so the bicrystal's two boundaries interact. ", "lattice_constants_A": [3.576, 3.576, 3.576], "energy_J_m2": 0.629, "excess_volume_A3_per_A2": 0.28, "repeat's_area_A2": 40.9, "the_boundary's_plane_is": "a glide plane", "disturbed_atoms_per_nm2": 44.0, "net_bonds_missing_per_nm2": 4.9, "shortest_distances_A": {"bicrystal": {"Cu–Cu": 2.36}, "bulk": {"Cu–Cu": 2.53}}}, "its_electrons": {"method": "r²SCAN", "percent_reflected_at_0.15_eV_below_the_Fermi_level_at_it_and_0.15_eV_above": [14, 13, 13], "least_and_most_Bader_charge_e": {"between_the_crystals": {"Cu": [-0.03, 0.03]}, "in_the_lower_crystal": {"Cu": 0.0}}}, "structure": {"repeat_in_the_plane_A": [[2.5284, 0.0, 0.0], [0.0, 16.1895, 0.0]], "lower_crystal": {"fills_the_heights_below_A": 1.257, "vectors_A": [[-2.5284, 0.0, 0.0], [0.0, -16.1895, 0.0], [1.2642, 2.1718, 0.2792]], "atoms_A": [["Cu", 1.264, 11.056, 6.981]]}, "atoms_between_A": [["Cu", 1.264, 0.002, 1.393], ["Cu", 0.0, 2.178, 1.671], ["Cu", 1.264, 4.352, 1.956], ["Cu", 0.0, 6.517, 2.248], ["Cu", 1.264, 8.679, 2.531], ["Cu", 0.0, 10.85, 2.8], ["Cu", 1.264, 13.026, 3.07], ["Cu", 0.0, 15.205, 3.347], ["Cu", 1.264, 1.195, 3.622], ["Cu", 0.0, 3.372, 3.905], ["Cu", 1.264, 5.536, 4.214], ["Cu", 0.0, 7.689, 4.515], ["Cu", 1.264, 9.861, 4.769], ["Cu", 0.0, 12.038, 5.028], ["Cu", 1.264, 14.214, 5.298], ["Cu", 0.0, 0.207, 5.571], ["Cu", 1.264, 2.392, 5.845], ["Cu", 0.0, 4.557, 6.166], ["Cu", 1.264, 6.697, 6.507], ["Cu", 0.0, 8.874, 6.745], ["Cu", 1.264, 11.055, 6.99], ["Cu", 0.0, 13.227, 7.258], ["Cu", 1.264, 15.401, 7.52], ["Cu", 0.0, 1.408, 7.775], ["Cu", 1.264, 3.584, 8.098], ["Cu", 0.0, 5.691, 8.514], ["Cu", 1.264, 7.883, 8.727], ["Cu", 0.0, 10.081, 8.95], ["Cu", 1.264, 12.253, 9.223], ["Cu", 0.0, 14.407, 9.488], ["Cu", 1.264, 0.421, 9.698], ["Cu", 0.0, 2.619, 9.988], ["Cu", 1.264, 4.672, 10.574], ["Cu", 0.0, 6.882, 10.708], ["Cu", 1.264, 9.13, 10.9], ["Cu", 0.0, 11.318, 11.181], ["Cu", 1.264, 13.444, 11.511], ["Cu", 0.0, 15.633, 11.63], ["Cu", 1.264, 1.707, 11.853], ["Cu", 1.264, 5.914, 12.744], ["Cu", 0.0, 8.171, 12.811], ["Cu", 0.0, 3.68, 12.754], ["Cu", 1.264, 10.461, 13.127], ["Cu", 0.0, 12.559, 13.595], ["Cu", 1.264, 14.736, 13.658], ["Cu", 0.0, 0.732, 13.666], ["Cu", 1.264, 8.827, 14.816], ["Cu", 0.0, 6.641, 14.824], ["Cu", 1.264, 4.464, 14.887], ["Cu", 0.0, 2.366, 15.354], ["Cu", 1.264, 11.775, 15.728], ["Cu", 1.264, 0.076, 15.671], ["Cu", 0.0, 14.008, 15.737], ["Cu", 0.0, 9.801, 16.629], ["Cu", 1.264, 7.539, 16.852], ["Cu", 0.0, 5.35, 16.971], ["Cu", 1.264, 3.223, 17.3], ["Cu", 0.0, 1.036, 17.582], ["Cu", 1.264, 14.976, 17.774], ["Cu", 0.0, 12.767, 17.908], ["Cu", 1.264, 10.714, 18.494], ["Cu", 0.0, 8.515, 18.784], ["Cu", 1.264, 6.312, 18.994], ["Cu", 0.0, 4.158, 19.259], ["Cu", 1.264, 1.986, 19.532], ["Cu", 0.0, 15.978, 19.755], ["Cu", 1.264, 13.786, 19.968], ["Cu", 0.0, 11.679, 20.384], ["Cu", 1.264, 9.502, 20.707], ["Cu", 0.0, 7.307, 20.962], ["Cu", 1.264, 5.133, 21.224], ["Cu", 0.0, 2.961, 21.492], ["Cu", 1.264, 0.779, 21.737], ["Cu", 0.0, 14.791, 21.975], ["Cu", 1.264, 12.652, 22.316], ["Cu", 0.0, 10.487, 22.637], ["Cu", 1.264, 8.302, 22.911], ["Cu", 0.0, 6.119, 23.184], ["Cu", 1.264, 3.944, 23.454], ["Cu", 0.0, 1.767, 23.713], ["Cu", 1.264, 15.784, 23.967], ["Cu", 0.0, 13.63, 24.268], ["Cu", 1.264, 11.467, 24.577], ["Cu", 0.0, 9.289, 24.86], ["Cu", 1.264, 7.11, 25.135], ["Cu", 0.0, 4.931, 25.412], ["Cu", 1.264, 2.756, 25.682], ["Cu", 0.0, 0.584, 25.95], ["Cu", 1.264, 14.612, 26.234], ["Cu", 0.0, 12.447, 26.526], ["Cu", 1.264, 10.273, 26.811], ["Cu", 0.0, 8.097, 27.089]], "upper_crystal": {"fills_the_heights_above_A": 27.225, "vectors_A": [[2.5284, 0.0, 0.0], [0.0, 16.1895, 0.0], [-1.2642, -2.1718, 0.2792]], "atoms_A": [["Cu", 1.264, 5.133, 21.222]]}}, "notes_on_the_results": {"doubts": ["Few or none of the search's random starts led straight to this form, so a lower one may well exist.", "The bicrystal in which it was searched was distorted even in its grains' middles, so thicker grains may have another form.", "An atom moved by 0.3 Å in the last relaxation, so this form differs from the bicrystal's."]}, "run_times": ["r²SCAN relaxation between two leads, in our DFT code (142 atoms): 23 s on one H200.", "r²SCAN transmission in our DFT code (200 atoms): 432 s on one H200.", "PBEsol transmission in our DFT code (200 atoms): 297 s on one H200.", "LAK transmission in our DFT code (200 atoms): 1,059 s on one H200."]}